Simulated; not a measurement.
{"formula": "Ta2Cr4C3As3", "space_group": "C2/c", "property": "Bader charges", "method": {"name": "r²SCAN, with Bader's analysis of the density", "program": "our DFT code", "known_error": "In our tests on over 100 crystals, our DFT code's and VASP's mean charges of an element differed by 0.01 e in the median, and by about 0.3 e at most, in perchlorates, where our DFT code's match a calculation with all the electrons."}, "notes": ["A Bader charge is not an oxidation state: in a salt it's usually smaller, and in an alloy it also counts how the atoms share the space.", "Our own script averages the atoms' charges, and gives any maximum of the density on a bond between two like atoms of a non-metal or metalloid to those atoms.", "Electrons between the atoms, as in an electride, count as an atom's unless the density has a maximum there.", "The values leave out spin–orbit coupling.", "The remaining notes are on the crystal's structure and ground state.", "r²SCAN puts the magnetic metals Cr, Fe and Co too low in energy beside many of their compounds, so one that has been made can seem unstable, most of all where that element is among its competing phases.", "A non-collinear magnetic order, of which none was calculated, may be lower.", "r²SCAN can give a metal moments that are too large, or that the real one lacks, and can choose the wrong order."], "caution": "The crystal's structure or ground state is in some doubt; see the notes after the results.", "values": {"mean_charges_e": {"Ta": 1.79, "Cr": 1.15, "C": -1.75, "As": -0.97}, "mean_basin_volumes_Å3": {"Ta": 12.0, "Cr": 9.3, "C": 11.7, "As": 19.4}}, "structure": {"cell": {"a": 9.727, "b": 5.586, "c": 11.826, "beta": 106.02}, "sites": [["Ta", "8f", 0.0534, 0.0862, 0.902], ["Cr", "8f", 0.1145, 0.4225, 0.0919], ["Cr", "8f", 0.2165, 0.4138, 0.4086], ["C", "4c", 0.25, 0.25, 0], ["C", "8f", 0.0821, 0.247, 0.5], ["As", "4e", 0, 0.5576, 0.25], ["As", "8f", 0.1785, 0.0956, 0.2495]], "relaxed_in": "r²SCAN", "starting_structure": "a calculated one from the Open Quantum Materials Database"}, "ground_state": {"method": "r²SCAN", "program": "our DFT code", "energy_above_hull_meV_per_atom": 156, "magnetic_order": "antiferromagnetic"}, "notes_on_the_results": {"notes": ["The remaining notes are on the crystal's structure and ground state.", "Against the structure on which the magnetic orders were first compared, the lowest one's relaxation strains the crystal by up to 1.6% and shifts atoms by up to 0.06 Å."]}, "run_times": {"this_property": ["Our DFT code, r²SCAN single point with Bader charges (24 atoms, 288 k-points, spin-polarised): 4.9 min on 16 vCPUs (Intel Xeon)."]}}